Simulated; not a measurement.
{"material": "amorphous Ta₆₂Mg₃₈ oxide", "family": "amorphous high-κ oxides", "design": {"base": "Ta", "second": "Mg", "second_percent": 38, "third": null, "third_percent": 0, "fourth": null, "fourth_percent": 0, "nitrogen": 0}, "nominal_atomic_percent": {"Mg": 12.97, "O": 65.87, "Ta": 21.16}, "method": "One cell of this glass, which learned potentials quenched from the melt and DFT then relaxed. One cell's values scatter about the glass's. Springs kept the hot anions from pairing. So fast a quench leaves more disorder than a real glass has, and the composition may really crystallise or unmix. VASP then calculated the cells in r²SCAN+rVV10 at one k-point, without spin. A cell counts as relaxed if no force is over 0.15 eV/Å. A learned potential proposes how the ions follow a strain or a field, and directions in which it slides are pinned. That can leave one cell's modulus a fifth too high. The moduli are Voigt's averages, an upper bound. Neighbours are counted within 1.32 times the cation's usual distance to its three nearest anions, and their means are over the cations. The mean bond length averages each kind of bond's median. The formation energy is from the elements' crystals and molecules, whose runs had their own cutoff and k-meshes, with no correction. The electrons' responses are plain r²SCAN's. The spectrum is of independent electrons on a finer mesh, with the empty bands raised by HSE06's shift. Tauc's line is fitted where α is 30,000 to 200,000 per cm, and no gap is given where it ends well below the cells' lowest transitions. The index is at 633 nm, from ε∞ in a finite field, with that spectrum's dispersion.", "check_against_measurements": {"summary": "Against measurements on dense films and bulk glasses of oxides and oxynitrides, this method's mean error, and its root-mean-square error in a change, were: density 1% low and 5% (45 cases); Young's modulus 18% low and 21% (29 cases); index 1% high and 3% (34 cases); dielectric constant κ 3% low and 37% (76 cases); Tauc gap 13% low and 23% (31 cases, and 1 with no value). Over amorphous materials of all sorts, they were 1% high and 2% for 50 bond lengths, and 1% high and 13% for 53 coordination numbers. No formation energy or thermal conductivity was compared.", "properties": {"density": {"bar": "met", "least_change_taken_as_resolved": "12%"}, "Young's modulus": {"bar": "missed, with an error in a change of 21% (23% among films), against a bar of 11% and 64% for predicting no change", "least_change_taken_as_resolved": "26%"}, "refractive index": {"bar": "missed, with an error in a change of 4.1% among films, against a bar of 3.5% and 19% for predicting no change", "least_change_taken_as_resolved": "7%"}, "dielectric constant κ": {"bar": "missed, with an error in a change of 37% (45% among films), against a bar of 15% and 90% for predicting no change", "least_change_taken_as_resolved": "57%"}, "Tauc gap": {"bar": "missed, with an error in a change of 23%, against a bar of 9% and 39% for predicting no change", "least_change_taken_as_resolved": "26%"}, "mean bond length": {"bar": "missed, with an error in a change of 2.7% among films, against a bar of 2% and 22% for predicting no change", "least_change_taken_as_resolved": "4%"}, "mean coordination number": {"bar": "missed, with an error in a change of 13% (15% among films), against a bar of 10% and 69% for predicting no change", "least_change_taken_as_resolved": "17%"}}}, "atoms_in_the_cell": {"Mg": 13, "O": 68, "Ta": 22}, "density_g_per_cm3": 7.016, "youngs_modulus_gpa": 116.134, "mean_coordination": 5.743, "mean_bond_length_angstrom": 2.018, "formation_energy_ev_per_atom": -3.049, "static_dielectric_constant": 15.839, "refractive_index": 2.014, "tauc_gap_ev": 4.857, "bulk_modulus_gpa": 93.424, "shear_modulus_gpa": 44.915, "electronic_dielectric_constant": 3.913, "hse06_gap_between_levels_at_gamma_ev": 4.796, "failures": [], "structure_from_the_learned_potential": {"cubic_cell_side_angstrom": 10.876, "positions_angstrom": {"Mg": [[2.511, 1.442, 0.191], [6.807, 6.88, 4.716], [10.514, 6.468, 10.186], [10.212, 1.843, 4.832], [9.049, 1.021, 1.632], [0.656, 7.308, 2.635], [3.805, 7.886, 3.874], [4.478, 4.454, 10.759], [9.668, 6.984, 6.903], [2.166, 6.105, 8.226], [7.555, 4.405, 0.696], [7.235, 0.605, 4.991], [4.944, 3.862, 7.487]], "O": [[8.244, 2.281, 5.274], [10.791, 10.684, 1.242], [9.006, 4.989, 6.889], [4.751, 2.352, 3.07], [7.358, 0.031, 0.865], [8.828, 6.641, 8.947], [0.423, 0.803, 6.517], [6.157, 0.421, 6.579], [2.019, 10.615, 10.157], [8.434, 0.639, 7.928], [10.683, 8.862, 3.483], [0.356, 0.51, 3.909], [2.466, 0.833, 2.086], [9.533, 2.482, 2.969], [7.066, 3.44, 7.488], [3.243, 7.85, 8.126], [4.002, 2.201, 7.502], [10.026, 2.664, 8.019], [8.144, 4.954, 4.132], [10.586, 6.049, 3.826], [1.619, 3.146, 7.121], [0.902, 4.177, 2.832], [3.133, 1.291, 4.971], [2.894, 9.796, 3.665], [3.631, 8.786, 10.653], [9.562, 8.306, 10.849], [7.609, 8.244, 3.145], [4.966, 0.113, 1.565], [3.369, 6.851, 2.029], [5.184, 8.452, 2.556], [8.874, 10.412, 5.626], [7.654, 9.362, 8.911], [5.761, 3.789, 4.955], [5.753, 4.578, 9.249], [6.56, 5.789, 6.61], [9.334, 4.82, 1.425], [3.124, 4.527, 4.379], [9.35, 1.703, 10.676], [10.781, 3.784, 5.204], [5.696, 10.693, 3.895], [0.337, 5.247, 8.753], [5.053, 7.735, 5.561], [3.933, 5.584, 7.376], [1.204, 2.882, 0.136], [2.654, 10.689, 7.632], [8.325, 4.109, 9.699], [6.4, 7.058, 8.739], [5.211, 9.197, 7.914], [6.725, 1.547, 9.401], [1.166, 7.889, 9.852], [0.987, 5.836, 6.448], [4.257, 2.391, 10.814], [8.52, 7.67, 5.445], [10.455, 10.36, 9.143], [2.03, 7.008, 4.177], [4.639, 6.585, 10.827], [8.184, 10.633, 3.24], [5.683, 4.771, 1.548], [10.511, 8.75, 6.974], [4.92, 0.032, 9.566], [7.306, 6.348, 0.395], [1.47, 8.694, 1.396], [2.6, 5.379, 10.342], [5.458, 6.092, 3.485], [6.936, 2.58, 1.01], [6.544, 8.561, 0.616], [0.821, 6.198, 0.967], [3.316, 4.106, 1.758]], "Ta": [[8.996, 9.042, 4.257], [5.653, 6.843, 1.482], [6.585, 9.825, 2.243], [7.312, 5.279, 8.447], [0.46, 9.578, 10.595], [1.634, 4.375, 1.046], [8.589, 2.255, 9.19], [4.667, 4.279, 3.291], [2.532, 1.484, 6.738], [4.974, 7.186, 7.326], [7.506, 3.924, 5.655], [1.371, 5.355, 4.632], [1.214, 10.339, 2.757], [10.87, 4.148, 7.259], [5.799, 1.372, 0.281], [9.727, 4.341, 3.116], [6.479, 10.771, 8.254], [4.01, 0.621, 3.369], [2.704, 7.224, 0.339], [3.558, 9.625, 8.965], [10.07, 10.496, 7.267], [7.842, 7.947, 10.133]]}}, "structure_relaxed_by_dft": {"cubic_cell_side_angstrom": 10.842, "positions_angstrom": {"Mg": [[2.47, 1.433, 0.177], [6.789, 6.85, 4.709], [10.474, 6.436, 10.172], [10.183, 1.87, 4.806], [9.031, 1.016, 1.63], [0.657, 7.286, 2.628], [3.792, 7.866, 3.867], [4.459, 4.427, 10.721], [9.709, 6.948, 6.857], [2.154, 6.063, 8.214], [7.526, 4.389, 0.687], [7.216, 0.61, 4.948], [4.937, 3.839, 7.476]], "O": [[8.225, 2.273, 5.256], [10.756, 10.666, 1.246], [8.976, 4.975, 6.889], [4.798, 2.339, 3.062], [7.338, 0.029, 0.848], [8.83, 6.634, 8.92], [0.432, 0.833, 6.487], [6.115, 0.447, 6.521], [2.001, 10.578, 10.109], [8.391, 0.637, 7.885], [10.682, 8.842, 3.482], [0.361, 0.542, 3.895], [2.471, 0.839, 2.075], [9.492, 2.498, 2.952], [7.068, 3.42, 7.488], [3.236, 7.8, 8.159], [4.006, 2.173, 7.522], [9.999, 2.619, 7.991], [8.1, 4.95, 4.124], [10.53, 6.057, 3.827], [1.642, 3.161, 7.105], [0.892, 4.185, 2.841], [3.154, 1.307, 4.953], [2.898, 9.762, 3.656], [3.634, 8.792, 10.67], [9.544, 8.293, 10.828], [7.599, 8.207, 3.141], [4.946, 0.088, 1.559], [3.371, 6.803, 2.011], [5.166, 8.409, 2.545], [8.832, 10.385, 5.607], [7.64, 9.338, 8.855], [5.722, 3.778, 4.976], [5.744, 4.564, 9.226], [6.54, 5.769, 6.607], [9.304, 4.85, 1.401], [3.097, 4.498, 4.376], [9.318, 1.674, 10.637], [10.745, 3.788, 5.207], [5.692, 10.641, 3.881], [0.345, 5.214, 8.764], [5.029, 7.71, 5.539], [3.914, 5.559, 7.36], [1.168, 2.87, 0.132], [2.644, 10.631, 7.582], [8.326, 4.105, 9.684], [6.4, 7.055, 8.71], [5.18, 9.162, 7.88], [6.681, 1.544, 9.343], [1.162, 7.859, 9.825], [0.933, 5.854, 6.452], [4.215, 2.376, 10.77], [8.481, 7.638, 5.458], [10.402, 10.32, 9.11], [2.022, 6.985, 4.155], [4.618, 6.579, 10.75], [8.182, 10.587, 3.226], [5.661, 4.757, 1.535], [10.491, 8.742, 6.907], [4.907, 0.017, 9.538], [7.272, 6.311, 0.344], [1.465, 8.667, 1.394], [2.598, 5.337, 10.31], [5.445, 6.062, 3.484], [6.903, 2.575, 0.96], [6.535, 8.524, 0.62], [0.823, 6.184, 0.967], [3.307, 4.068, 1.765]], "Ta": [[8.984, 8.998, 4.264], [5.62, 6.813, 1.463], [6.574, 9.787, 2.235], [7.317, 5.275, 8.441], [0.422, 9.54, 10.572], [1.626, 4.357, 1.039], [8.541, 2.247, 9.16], [4.647, 4.257, 3.289], [2.537, 1.479, 6.718], [4.965, 7.165, 7.307], [7.478, 3.912, 5.654], [1.353, 5.337, 4.633], [1.213, 10.307, 2.759], [10.836, 4.119, 7.261], [5.756, 1.35, 0.261], [9.683, 4.361, 3.097], [6.445, 10.739, 8.189], [4.007, 0.615, 3.35], [2.704, 7.212, 0.321], [3.52, 9.597, 8.96], [10.037, 10.486, 7.233], [7.813, 7.937, 10.088]]}}, "run_times": ["melt and quench on the learned potential PET-MAD-S 1.6 (with VASP's single points, to correct its pressure), 6 runs (96 to 103 atoms): 3,627 to 8,147 s each on 4 vCPUs (AMD EPYC, Intel Xeon).", "r²SCAN+rVV10 relaxation in VASP, 6 runs (96 to 103 atoms): 409 to 1,597 s each on 16 vCPUs (AMD EPYC, Intel Xeon).", "r²SCAN response to a field in VASP, 4 runs (96 to 103 atoms): 780 to 2,538 s each on 16 vCPUs (AMD EPYC, Intel Xeon).", "r²SCAN+rVV10 force constants in VASP, 4 runs (96 to 103 atoms): 432 to 883 s each on 16 vCPUs (AMD EPYC, Intel Xeon).", "r²SCAN+rVV10 elastic constants in VASP, 6 runs (96 to 103 atoms): 751 to 1,763 s each on 16 vCPUs (AMD EPYC, Intel Xeon).", "HSE06 levels in VASP, 4 runs (96 to 103 atoms): 125 to 391 s each on 16 vCPUs (AMD EPYC).", "r²SCAN optical spectrum in VASP, 4 runs (96 to 103 atoms): 365 to 816 s each on 16 vCPUs (AMD EPYC, Intel Xeon)."]}